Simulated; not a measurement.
{"formula": "Sc2SbSe", "space_group": "Pmmn", "property": "electron–phonon coupling and superconductivity", "method": {"name": "Harmonic phonons and their coupling to the electrons by linear response in PBEsol, with spin–orbit coupling, and then the isotropic Eliashberg equations, with an assumed μ* of 0.13, the conventional value (arXiv:cond-mat/9604124), which we take at the phonons' root mean square energy", "program": "dft", "known_error": "In our tests on 11 heavy superconductors it gave 0.4 to 3.4 times the measured transition temperatures, and typically 0.8 times."}, "notes": ["The mesh of phonons stands for a supercell 12 Å wide. The electrons' smearing of 0.4 eV, with which the phonons were calculated, can hide a weak charge-density wave. For the sums over the Fermi surface, the phonons and their coupling were interpolated onto a much denser mesh.", "A transition temperature of zero means that none was found down to 0.1 K.", "It's in PBEsol since we don't run r²SCAN's linear response with spin–orbit coupling."], "caution": "Some of these results are doubtful; see the notes after them.", "structure": {"origin_choice": 2, "cell": {"a": 4.016, "b": 6.66, "c": 6.992}, "sites": [["Sc", "4e", 0.25, 0.0021, 0.2383], ["Sb", "2a", 0.25, 0.25, 0.5827], ["Se", "2b", 0.25, 0.75, 0.9197]], "relaxed_in": "r²SCAN", "starting_structure": "a calculated one from the Open Quantum Materials Database"}, "values": {"electron_phonon_coupling_lambda": 0.23, "lambda_by_the_element_that_moves": {"Sc": 0.13, "Sb": 0.05, "Se": 0.05}, "three_lowest_branches_share_of_lambda_percent": 14, "most_strongly_coupled_share_of_the_zone_that_gives_half_of_lambda_percent": 43, "superconducting_temperature_K": 0.0, "superconducting_temperature_at_other_mu_star_K": {"0.10": 0, "0.16": 0}, "superconducting_temperature_anisotropic_K": 0.0, "sommerfeld_coefficient_with_phonon_enhancement_mJ_per_K2_per_mol_of_formula_units": 5.7, "states_of_both_spins_at_fermi_level_per_eV_per_atom": 0.49, "plasma_energy_eV": 3.3, "root_mean_square_fermi_speed_1e6_m_per_s": 0.43, "coupling_weighted_logarithmic_mean_phonon_energy_meV": 20, "coupling_weighted_root_mean_square_phonon_energy_meV": 22, "lambda_times_mean_square_phonon_energy_meV2": 110, "phonon_energy_below_which_half_of_lambda_lies_meV": 24, "highest_phonon_energy_meV": 34}, "ground_state": {"method": "r²SCAN", "program": "dft", "energy_above_hull_meV_per_atom": 33, "magnetic_order": "none"}, "notes_on_the_results": {"notes": ["The values aren't for the structure given, but for the one to which it relaxes again in PBEsol without spin–orbit coupling, where its volume is 3.8% smaller.", "With an eighth of the points on the mesh for the Fermi surface, λ comes out 2% lower. The full mesh's density of states is within 3% of the converged one. The phonons' own mesh wasn't refined. At q = (0, 0, 0.5), q = (0, 0.5, 0.5), q = (0.5, 0, 0), q = (0.5, 0, 0.5), q = (0.5, 0.5, 0) and q = (0.5, 0.5, 0.5) in the reciprocal axes of the cell that is given, where a distortion would double the primitive cell, the phonons are merely interpolated, so an instability there could be missed.", "The remaining notes are on the crystal's structure and ground state.", "The crystal lies 33 meV per atom above another structure of this formula, one built by analogy with a form of Sc₂SbS, in space group Pnma."]}, "run_times": {"this_property": ["PBEsol single point, 2 runs (8 atoms): 3 s (54 k-points) and 20 s (504 k-points) on 4 vCPUs.", "PBEsol relaxation (8 atoms, 224 k-points, 5 steps): 34 s on 4 vCPUs (Intel Xeon).", "PBEsol+SOC DFPT electron–phonon coupling with its ground state, Boltzmann resistivity and Eliashberg equations (8 atoms, 324 k-points, 12-point q-mesh, 6,144-point fine k- and q-mesh): 66 min on 60 vCPUs (Intel Xeon).", "Together these used 66 vCPU-hours."]}}